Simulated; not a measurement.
{"property": "hyperfine couplings of a paramagnetic defect, as ESR and ENDOR would see them", "host": "Hf₀.₅Zr₀.₅O₂ in hafnia's polar orthorhombic form, with Hf and Zr in alternate (001) planes", "formula": "HfZrO4", "defect": "Al on a site of Zr next to Y on a site of Zr", "symbol": "Al_Zr–Y_Zr", "charge": -1, "spin_S": "1/2", "method": "Every coupling is calculated by DFT, and not measured, in the plane-wave PAW program VASP 6.6.1 (a patched build), with the tensors as in Szász, Hornos, Marsman and Gali (Phys. Rev. B 88, 075202). Each is under its method's name: the screened hybrid HSE06; DD-PBE0, an unscreened hybrid with a share of 1/ε∞ = 0.205 of exact exchange (with ε∞ from r²SCAN in our DFT code); the meta-GGA r²SCAN; or the GGA PBEsol. With less exact exchange a trapped carrier tends to spread further. The cell has 144 sites, on r²SCAN's lattice from our DFT code, with the Γ point alone, a cutoff of 400 eV and the PAW files Al_GW, Hf_sv, O, Y_sv and Zr_sv_GW. The starting structure and the spin came from an earlier search over sites, shapes and spins, in r²SCAN and HSE06 in our DFT code. HSE06 relaxed it at that spin, aiming at forces under 0.05 eV/Å. Each method was then made self-consistent at that one structure and spin, from HSE06's orbitals. The contact term includes VASP's perturbative term for the core's polarisation at O, which VASP finds with a GGA's potential in every method. It leaves out the frozen core's polarisation at Al, Hf, Y and Zr. No quadrupole coupling is given for Hf, as the field gradient there depends too much on the PAW file or on spin–orbit coupling. The calculation is scalar-relativistic, with no spin–orbit coupling, and so has no g shift and no orbital term. It has no vibrations either. Nuclear spins, moments and abundances are from EasySpin's table, after Stone (IAEA INDC(NDS)-0658 and 0650).", "lab_check": "For nuclei other than transition-metal guests' own, the method passed its check against 73 measured couplings of 45 centres: HSE06's median error in a coupling's size was 7%, with 65 within 30%. DD-PBE0's was 7%, r²SCAN's 10% and PBEsol's 19%. HSE06's median error in 16 measured quadrupole couplings' sizes was 8%, and 58 of 71 centres had the point group of their source's model. Signs weren't checked, and many of the measured values were read from abstracts or from others' tables. Another 8 measured centres have no finished calculation.", "known_error": "In tests in HSE06 on a few centres, the largest coupling of the atom with the most spin changed by up to 7% in a cell twice as large (5 centres, in SiC, AlN, Si₃N₄ and HfO₂), by up to 3% with a higher cutoff and finer grids (9 centres), and by under 1% when relaxed further (10). In the first two of those tests, weaker couplings changed by up to 11% and 6%. All of those were at the Γ point. For five more centres in smaller cells of InGaZnO₄, In₂O₃ and ZnO, three of them at a mean-value point, the higher cutoff and finer grids changed none by over 4%. In narrower gaps the spin reaches further, and the errors are larger: for Se⁺ in Si, in PBEsol, 512 sites on a mesh changed the nearest Si's coupling by about 20%, and a weaker one by over a factor of two. Each PAW file was tested on a few small radicals or free ions, against all-electron X2C in PySCF in the same functional, with the coupling's operator by our own code. Each isotope below has VASP's error in a for the worst test with s-like spin, and for the worst with pure p or d spin, whose a comes from polarisation alone, where there was such a test. Those errors are percentages of the all-electron HSE06 value, and a positive one lies on the side away from zero. With p or d spin, much of r²SCAN's and PBEsol's difference from HSE06 in a is this error in the core's treatment, so b and the atoms' spins compare the functionals more fairly. The field gradients weren't tested in that way. Quadrupole couplings of B, Zn, Ga, Ge and In may be somewhat off. Searching 61 defects again, with three times the random moves, found a lower state at 7 of their 183 stable charges (4%).", "definitions": "Couplings are for H = S·A·I, with the state's whole spin S, and include the sign of the isotope's magnetic moment. The isotropic part a is the contact term. The axial part b is half of the dipolar principal value of largest size, so an axial tensor has a + 2b along its axis and a − b across it. At g = 2, 28.0 MHz splits a line by 1 mT. Vzz is the electric field gradient's principal value of largest size, and η is |Vxx − Vyy|/|Vzz|. In the methods other than HSE06, b and Vzz are from the principal values whose axes lie nearest to HSE06's. An atom's spin is the net spin, in electrons, of all the space that is nearer to it than to any other atom, so a vacancy's is shared among its neighbours. The parts by angular momentum are those within its PAW sphere, which misses much of a diffuse orbital and can take in some of a neighbour's. Places are in Å from the defect's middle. They and the axes are in the Cartesian frame of the primitive cell below. A small v is a vacancy.", "notes": ["In the search this charge was never the lowest, at any Fermi level in the gap, so it would be seen only out of equilibrium, as after light or irradiation.", "The quadrupole coupling of Al may be somewhat too small, through its PAW file.", "A small a of Zr is rough, and wasn't used in finding the point group. The couplings were calculated with VASP's fine grid doubled. "], "structure_in_HSE06": {"in_words": "One Al lies 0.36 Å from a 7-fold site of Zr, with 6 O at 1.91 to 2.01 Å. One Y lies on a 7-fold site of Zr, with 8 O at 2.14 to 3.04 Å. Those two atoms are 3.97 Å apart.", "atoms_as_element_x_y_z_spin": ["Al -1.46 1.35 0.09 -0.01", "Y 1.46 -1.35 -0.09 0.00", "O -0.61 -0.05 -0.90 0.74", "O -1.80 0.30 1.67 0.00", "O -2.51 2.61 1.13 0.00", "O 0.03 2.25 0.96 0.00", "O -2.89 0.28 -0.81 0.23", "O -2.15 2.57 -1.35 0.00", "O 2.28 0.43 -0.96 0.02", "O 2.86 -2.46 1.16 0.00", "O 0.81 -0.37 1.83 0.00", "O 0.30 -2.71 -1.46 0.00", "O 0.12 -2.78 1.17 0.00", "O 3.07 -2.45 -1.47 0.00", "O 0.56 2.50 -1.60 0.01"]}, "spin_on_all_atoms_by_element": {"HSE06": {"Al": -0.01, "Hf": -0.01, "O": 1.02, "Y": 0.0, "Zr": 0.0}, "DD-PBE0": {"Al": -0.01, "Hf": -0.01, "O": 1.02, "Y": 0.0, "Zr": 0.0}, "r²SCAN": {"Al": -0.01, "Hf": -0.01, "O": 1.02, "Y": 0.0, "Zr": 0.0}, "PBEsol": {"Al": -0.01, "Hf": -0.01, "O": 1.01, "Y": 0.0, "Zr": 0.0}}, "isotopes": {"²⁷Al": {"I": "5/2", "γ/2π_MHz/T": 11.103, "Q_barn": 0.1466, "natural_abundance_percent": 100.0, "tests_on_radicals": {"with s-like spin": {"all_electron_a_in_HSE06_MHz": 640, "VASP's_error_percent": {"HSE06": -1, "r²SCAN": -5, "PBEsol": 0}}, "with pure p spin": {"all_electron_a_in_HSE06_MHz": -118, "VASP's_error_percent": {"HSE06": 4, "r²SCAN": 11, "PBEsol": -4}}, "VASP's_error_in_b_in_HSE06_percent": 0}}, "⁸⁹Y": {"I": "1/2", "γ/2π_MHz/T": -2.095, "natural_abundance_percent": 100.0, "tests_on_radicals": {"with pure d spin": "none", "with s-like spin": {"all_electron_a_in_HSE06_MHz": -782, "VASP's_error_percent": {"HSE06": 3, "r²SCAN": 4, "PBEsol": 3}}, "VASP's_error_in_b_in_HSE06_percent": 8}}, "¹⁷O": {"I": "5/2", "γ/2π_MHz/T": -5.774, "Q_barn": -0.0256, "natural_abundance_percent": 0.038, "tests_on_radicals": {"with s-like spin": {"all_electron_a_in_HSE06_MHz": -275, "VASP's_error_percent": {"HSE06": 3, "r²SCAN": 15, "PBEsol": 6}}, "with pure p spin": {"all_electron_a_in_HSE06_MHz": -58.8, "VASP's_error_percent": {"HSE06": 5, "r²SCAN": 69, "PBEsol": 19}}, "VASP's_error_in_b_in_HSE06_percent": 2}}, "¹⁷⁷Hf": {"I": "7/2", "γ/2π_MHz/T": 1.728, "Q_barn": 3.37, "natural_abundance_percent": 18.6, "tests_on_radicals": {"with pure d spin": "none", "with s-like spin": {"all_electron_a_in_HSE06_MHz": 511, "VASP's_error_percent": {"HSE06": 10, "r²SCAN": 10, "PBEsol": 12}}, "VASP's_error_in_b_in_HSE06_percent": -7}}, "⁹¹Zr": {"I": "5/2", "γ/2π_MHz/T": -3.975, "Q_barn": -0.176, "natural_abundance_percent": 11.22, "tests_on_radicals": {"with pure d spin": {"all_electron_a_in_HSE06_MHz": 241, "VASP's_error_percent": {"HSE06": 16, "r²SCAN": 58}}, "with s-like spin": {"all_electron_a_in_HSE06_MHz": -255, "VASP's_error_percent": {"HSE06": -12, "r²SCAN": -9, "PBEsol": -10}}, "VASP's_error_in_b_in_HSE06_percent": 0}}}, "about_the_shells": "No symmetry was imposed on the runs. The approximate point group has those of the crystal's operations that keep the nearby atoms within 0.07 Å (0.2 Å in a flexible network, if its bonds match), and the main spins and their couplings within 15%, in HSE06 or on a mesh if one was run. Spins and tensors are averaged over it, since the supercell and its k-point often have less symmetry than the defect. Where they split like nuclei by more than that, the group found is too low. A shell is the nuclei of one element that lie about as far from the defect's middle and whose principal values match within about 5% of the largest, by symmetry or by chance. Its values are their mean, and its place, neighbours and axis are those of one of them. Only the defect's own atoms, those with the most spin and the most strongly coupled are given, and none that lies nearly as close to the defect's image in the next cell. The values are for one frozen structure, whose spin can be gathered on fewer atoms than ESR finds. A real centre that hops or tunnels between like distortions shows their average, and one on another of the host's sites may differ.", "approximate_point_group": "C1", "shells": [{"nucleus": "²⁷Al", "count": 1, "role": "the defect's own", "place_Å": "-1.46 1.35 0.09", "from_the_nearest_atom_with_the_most_spin_Å": 1.91, "neighbours": "6 O at 1.91 to 2.01 Å", "spin_on_each_atom": {"HSE06": -0.01, "DD-PBE0": -0.009, "r²SCAN": -0.01, "PBEsol": -0.007}, "spin_in_its_sphere_in_HSE06": {"s": -0.003, "p": -0.005, "d": -0.001}, "isotropic_a_MHz": {"HSE06": -29.3, "DD-PBE0": -28.4, "r²SCAN": -26.8, "PBEsol": -24.1}, "axial_b_MHz": {"HSE06": 0.98, "DD-PBE0": 0.95, "r²SCAN": 0.8, "PBEsol": 0.81}, "principal_values_in_HSE06_MHz": [-30.5, -30.1, -27.3], "axis_of_b_in_HSE06": "-0.47 0.79 0.40", "quadrupole_coupling_eQVzz/h_MHz": {"HSE06": -3.99, "DD-PBE0": -4.03, "r²SCAN": -3.95, "PBEsol": -4.3}, "η_in_HSE06": 0.73}, {"nucleus": "⁸⁹Y", "count": 1, "role": "the defect's own", "place_Å": "1.46 -1.35 -0.09", "from_the_nearest_atom_with_the_most_spin_Å": 2.58, "neighbours": "8 O at 2.14 to 3.04 Å", "spin_on_each_atom": {"HSE06": 0.001, "DD-PBE0": 0.001, "r²SCAN": 0.0, "PBEsol": 0.001}, "spin_in_its_sphere_in_HSE06": {"p": 0.002, "d": -0.001, "f": 0.001}, "isotropic_a_MHz": {"HSE06": 0.3, "DD-PBE0": 0.33, "r²SCAN": 0.74, "PBEsol": 0.96}, "axial_b_MHz": {"HSE06": -0.89, "DD-PBE0": -0.9, "r²SCAN": -0.93, "PBEsol": -0.88}, "principal_values_in_HSE06_MHz": [-1.49, 1.21, 1.17], "axis_of_b_in_HSE06": "0.78 -0.47 0.42"}, {"nucleus": "¹⁷O", "count": 1, "role": "the one with the most spin in HSE06", "place_Å": "-0.61 -0.05 -0.90", "neighbours": "1 Al at 1.91 Å, 1 Hf at 2.30 Å and 1 Y at 2.58 Å", "spin_on_each_atom": {"HSE06": 0.739, "DD-PBE0": 0.716, "r²SCAN": 0.679, "PBEsol": 0.587}, "spin_in_its_sphere_in_HSE06": {"s": 0.012, "p": 0.606}, "isotropic_a_MHz": {"HSE06": -50.9, "DD-PBE0": -46.4, "r²SCAN": -90.0, "PBEsol": -29.8}, "core's_part_of_a_in_HSE06_MHz": 96.8, "axial_b_MHz": {"HSE06": -113, "DD-PBE0": -110, "r²SCAN": -105, "PBEsol": -88.2}, "principal_values_in_HSE06_MHz": [-277, 62.0, 61.9], "axis_of_b_in_HSE06": "0.96 0.27 -0.12", "quadrupole_coupling_eQVzz/h_MHz": {"HSE06": -12.1, "DD-PBE0": -11.6, "r²SCAN": -10.8, "PBEsol": -8.72}, "η_in_HSE06": 0.46}, {"nucleus": "¹⁷O", "count": 1, "place_Å": "-2.89 0.28 -0.81", "from_the_nearest_atom_with_the_most_spin_Å": 2.3, "neighbours": "1 Al at 2.00 Å, 1 Zr at 2.06 Å and 1 Hf at 2.17 Å", "spin_on_each_atom": {"HSE06": 0.226, "DD-PBE0": 0.24, "r²SCAN": 0.253, "PBEsol": 0.278}, "spin_in_its_sphere_in_HSE06": {"s": 0.007, "p": 0.196}, "isotropic_a_MHz": {"HSE06": -48.0, "DD-PBE0": -45.7, "r²SCAN": -58.0, "PBEsol": -34.6}, "core's_part_of_a_in_HSE06_MHz": 32.0, "axial_b_MHz": {"HSE06": -37.7, "DD-PBE0": -39.6, "r²SCAN": -41.4, "PBEsol": -43.4}, "principal_values_in_HSE06_MHz": [-123, -10.7, -9.99], "axis_of_b_in_HSE06": "0.94 -0.32 -0.13", "quadrupole_coupling_eQVzz/h_MHz": {"HSE06": -2.81, "DD-PBE0": -3.04, "r²SCAN": -3.21, "PBEsol": -3.62}, "η_in_HSE06": 0.43}, {"nucleus": "¹⁷O", "count": 1, "place_Å": "2.27 0.43 -0.96", "from_the_nearest_atom_with_the_most_spin_Å": 2.93, "neighbours": "1 Hf at 2.05 Å, 1 Zr at 2.12 Å and 1 Y at 2.14 Å", "spin_on_each_atom": {"HSE06": 0.02, "DD-PBE0": 0.021, "r²SCAN": 0.027, "PBEsol": 0.036}, "spin_in_its_sphere_in_HSE06": {"s": 0.001, "p": 0.018}, "isotropic_a_MHz": {"HSE06": -3.96, "DD-PBE0": -3.74, "r²SCAN": -5.43, "PBEsol": -2.93}, "core's_part_of_a_in_HSE06_MHz": 2.92, "axial_b_MHz": {"HSE06": -3.7, "DD-PBE0": -3.89, "r²SCAN": -4.79, "PBEsol": -5.83}, "principal_values_in_HSE06_MHz": [-11.4, -0.32, -0.2], "axis_of_b_in_HSE06": "1.00 -0.06 -0.06", "quadrupole_coupling_eQVzz/h_MHz": {"HSE06": 1.47, "DD-PBE0": 1.47, "r²SCAN": 1.52, "PBEsol": 1.49}, "η_in_HSE06": 0.89}, {"nucleus": "¹⁷⁷Hf", "count": 1, "place_Å": "-0.91 -1.40 -2.73", "from_the_nearest_atom_with_the_most_spin_Å": 2.3, "neighbours": "7 O at 2.03 to 2.30 Å", "spin_on_each_atom": {"HSE06": -0.007, "DD-PBE0": -0.007, "r²SCAN": -0.007, "PBEsol": -0.006}, "spin_in_its_sphere_in_HSE06": {"d": -0.006}, "isotropic_a_MHz": {"HSE06": -9.82, "DD-PBE0": -9.24, "r²SCAN": -9.66, "PBEsol": -7.98}, "axial_b_MHz": {"HSE06": -0.26, "DD-PBE0": -0.24, "r²SCAN": -0.24, "PBEsol": -0.15}, "principal_values_in_HSE06_MHz": [-10.3, -9.6, -9.52], "axis_of_b_in_HSE06": "0.68 0.56 0.48"}, {"nucleus": "⁹¹Zr", "count": 1, "place_Å": "-3.85 -1.42 -0.13", "from_the_nearest_atom_with_the_most_spin_Å": 3.6, "neighbours": "7 O at 2.06 to 2.25 Å", "spin_on_each_atom": {"HSE06": -0.001, "DD-PBE0": -0.001, "r²SCAN": -0.001, "PBEsol": 0.0}, "spin_in_its_sphere_in_HSE06": {"s": -0.001, "d": -0.001}, "isotropic_a_MHz": {"HSE06": 4.6, "DD-PBE0": 4.9, "r²SCAN": 5.34, "PBEsol": 5.79}, "axial_b_MHz": {"HSE06": -0.28, "DD-PBE0": -0.3, "r²SCAN": -0.31, "PBEsol": -0.31}, "principal_values_in_HSE06_MHz": [5.0, 4.77, 4.03], "axis_of_b_in_HSE06": "-0.35 0.92 -0.16", "quadrupole_coupling_eQVzz/h_MHz": {"HSE06": -16.7, "DD-PBE0": -16.5, "r²SCAN": -16.2, "PBEsol": -16.1}, "η_in_HSE06": 0.49}, {"nucleus": "¹⁷⁷Hf", "count": 1, "place_Å": "-3.44 1.30 -2.64", "from_the_nearest_atom_with_the_most_spin_Å": 3.58, "neighbours": "7 O at 2.06 to 2.32 Å", "spin_on_each_atom": {"HSE06": -0.001, "DD-PBE0": -0.001, "r²SCAN": -0.001, "PBEsol": -0.001}, "spin_in_its_sphere_in_HSE06": {"d": -0.001}, "isotropic_a_MHz": {"HSE06": -4.5, "DD-PBE0": -4.61, "r²SCAN": -5.62, "PBEsol": -5.6}, "axial_b_MHz": {"HSE06": 0.31, "DD-PBE0": 0.33, "r²SCAN": 0.32, "PBEsol": 0.36}, "principal_values_in_HSE06_MHz": [-4.87, -4.76, -3.88], "axis_of_b_in_HSE06": "-0.32 -0.31 0.90"}], "agreement_between_methods": {"about": "Each is against HSE06. The overlap is 1 − Σ|s − s′|/Σ(|s| + |s′|) over all atoms, and is 1 where their spins are the same. The counts and the mean are over the shells above that have a principal value of 5 MHz or more in HSE06, and the mean is of the changes' sizes, in the principal value whose axis lies nearest to that of HSE06's largest. DD-PBE0 has nearly HSE06's share of exact exchange in this host, so their agreement is little test.", "DD-PBE0": {"overlap_of_the_atoms'_spins": 0.98, "shells_with_the_same_sign_of_a": "6 of 6", "same_strongest_shell": true, "mean_change_in_the_largest_principal_value_percent": 4}, "r²SCAN": {"overlap_of_the_atoms'_spins": 0.94, "shells_with_the_same_sign_of_a": "6 of 6", "same_strongest_shell": true, "mean_change_in_the_largest_principal_value_percent": 13}, "PBEsol": {"overlap_of_the_atoms'_spins": 0.85, "shells_with_the_same_sign_of_a": "6 of 6", "same_strongest_shell": true, "mean_change_in_the_largest_principal_value_percent": 20}}, "host_crystal": {"space_group": "Pc", "primitive_cell_Å": ["0.0000 5.0511 0.0000", "-0.0077 0.0000 5.0781", "5.2654 0.0000 -0.0080"], "supercell_matrix": [[-2, 1, -1], [1, -2, -1], [-1, -2, 1]], "nearest_image_Å": 12.5}, "run_times": ["a rough start in PBEsol or PBEsol+U, an HSE06 relaxation, and the couplings in HSE06 and then in the three other methods, in VASP (144 atoms): 10,579 s on 16 vCPUs (AMD EPYC)."]}